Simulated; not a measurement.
{"formula": "NaAlF5", "space_group": "C2/c", "property": "band gap", "method": {"name": "HSE06, without phonons or spin–orbit coupling", "program": "dft", "known_error": "We have no test on such magnets, and in our tests on 44 magnetic insulators of 3d metals HSE06 missed the measured gap by 0.7 eV on average."}, "notes": ["The least direct gap is taken within one spin.", "Coordinates of k are in the reciprocal axes of the conventional cell.", "The remaining notes are on the crystal's structure and ground state.", "r²SCAN can choose the wrong magnetic order, or give one to a crystal that really has none."], "caution": "The crystal's structure or ground state is in some doubt; see the notes after the results.", "values": {"band_gap_eV": 0.7, "gap_type": "indirect", "valence_top_at": "Γ", "conduction_bottom_at": "zone-boundary point k = (1, 0, 0)", "least_direct_gap_eV": 0.81, "least_direct_gap_at": "zone-boundary point k = (0.5, 0.5, 0)", "sizes_of_the_largest_moments_within_atomic_spheres_μB": {"F": 0.27}}, "structure": {"cell": {"a": 8.799, "b": 6.342, "c": 7.215, "beta": 114.31}, "sites": [["Na", "4e", 0, 0.4542, 0.25], ["Al", "4a", 0, 0, 0], ["F", "4e", 0, 0.0573, 0.25], ["F", "8f", 0.0139, 0.2748, 0.9681], ["F", "8f", 0.22, 0.0223, 0.6139]], "relaxed_in": "r²SCAN", "starting_structure": "a calculated one from the Alexandria database"}, "ground_state": {"method": "r²SCAN", "program": "dft", "energy_above_hull_meV_per_atom": 119, "band_gap_eV": 0.16, "magnetic_order": "ferromagnetic", "kind_of_order_is_decided_in_this_method": false}, "notes_on_the_results": {"notes": ["Both edges belong to the minority spin.", "The remaining notes are on the crystal's structure and ground state.", "The magnetic order is undecided, since the lowest states are too close to rank with confidence.", "The gap depends on the order: in r²SCAN and on the same k-points, another state, with opposed spins and no net moment, has a gap that is 0.12 eV wider."]}, "run_times": {"this_property": ["HSE06 single point with band energies, 2 runs (14 atoms, 45 k-points, bands at 7 k-points, spin-polarised): 28 to 43 s each on 16 vCPUs (Intel Xeon)."]}}